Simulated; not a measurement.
{"formula": "Sr3MnTi2O9", "space_group": "P-3m1", "property": "orbital make-up of the electronic states", "method": {"name": "r²SCAN+U (U = 1.7 eV on Mn and 1.4 eV on Ti), with Löwdin's projections of the states", "program": "our DFT code", "known_error": "In our tests on eleven compounds of Cr to Ni, VASP's U, which acts on other orbitals than our DFT code's, gave the d states 1 to 9 points more of the valence edge, in one made the lowest empty state another band's, and moved the d states' centre up by up to 0.4 eV and the anion's p down by up to 0.6 in the five where those were compared, while another choice of orbitals often changes a share by 10 to 60% of itself."}, "notes": ["Our DFT code projects the states on free atoms' orbitals, made orthogonal by Löwdin's method, and our own script averages over energy, so counts and shares are approximate.", "A shell's centre is the mean energy of the middle 80% of its filled states, over all its element's atoms, and its marks are the means around their 10% and 90% points. Its count includes its share of the bonds, so a formally empty shell has one too.", "What a shell has below the lowest energy that is counted, as in the 2s bands of N, O and F, is left out, so its count can be short.", "Energies are from the valence-band top, and states are counted down to −12 eV. A shell may have gaps between its marks, so its centre is a mean and needn't be a level. Weight in a distant band can pull a mark far out, and the centre too.", "The U lowers the filled states of the shell that it acts on and raises the empty ones, so these figures depend on its size.", "The shares of the highest filled and the lowest empty state are means over any states that are degenerate with them. Those within 0.3 eV can differ, since a flatter band nearby can outweigh that state.", "The rest of the states lies in shells that aren't named, such as most elements' outer s, or in no orbital, as between the atoms. Most metals' empty p shells aren't projected on, so their neighbours' counts and shares take in part of that weight.", "The empty d shell of Sr is projected on for the shares, and not for the counts.", "The d shell of Sr is wide enough to take in part of the neighbours' states, so its weight in the filled states can be too high.", "The remaining notes are on the crystal's structure and ground state.", "In our tests on oxides, the gap in r²SCAN with a U missed measured ones by 0.5 eV on average, and was about as often too wide as too narrow.", "r²SCAN+U can choose the wrong magnetic order, or give one to a crystal that really has none."], "caution": "The crystal's structure or ground state is in some doubt; see the notes after the results.", "structure": {"cell": {"a": 5.473, "c": 6.705}, "sites": [["Sr", "1a", 0, 0, 0], ["Sr", "2d", "1/3", "2/3", 0.3359], ["Mn", "1b", 0, 0, 0.5], ["Ti", "2d", "1/3", "2/3", 0.8301], ["O", "3e", 0.5, 0, 0], ["O", "6i", 0.1639, 0.8361, 0.6634]], "relaxed_in": "r²SCAN+U (U = 1.7 eV on Mn and 1.4 eV on Ti)", "starting_structure": "a calculated one from the Alexandria database"}, "values": {"filled_shells": {"Mn 3d": {"electrons_per_atom": 4.8, "centre_eV": -4.1, "lower_mark_eV": -5.3, "upper_mark_eV": -1.1}, "Ti 3d": {"electrons_per_atom": 2.0, "centre_eV": -3.43, "lower_mark_eV": -4.7, "upper_mark_eV": -1.7}, "O 2p": {"electrons_per_atom": 5.1, "centre_eV": -2.36, "lower_mark_eV": -4.5, "upper_mark_eV": -0.6}}, "shares_within_0.3_eV_of_the_valence_band_top_percent": {"O 2p": 98, "Sr 4d": 2, "the rest": 1}, "shares_within_0.3_eV_of_the_conduction_band_bottom_percent": {"Mn 3d": 48, "O 2p": 28, "Ti 3d": 15, "the rest": 8}, "shares_of_the_highest_filled_state_percent": {"O 2p": 99, "the rest": 1}, "shares_of_the_lowest_empty_state_percent": {"Mn 3d": 48, "O 2p": 21, "Ti 3d": 21, "the rest": 10}}, "ground_state": {"method": "r²SCAN+U", "program": "our DFT code", "energy_above_hull_meV_per_atom": 0, "magnetic_order": "antiferromagnetic"}, "notes_on_the_results": {"notes": ["The remaining notes are on the crystal's structure and ground state.", "A non-collinear magnetic order, of which none was calculated, is likely to be lower."]}, "run_times": {"this_property": ["Our DFT code, r²SCAN+U single point with density of states, 2 runs (30 atoms, 60 k-points, 540-point k-mesh for the density of states, spin-polarised): 81 to 91 s each on 16 vCPUs (AMD EPYC).", "Of these, the runs added for the analysis of the shells (methods run: r²SCAN+U) used 22 vCPU-minutes.", "Of these, the runs added for the analysis of the band edges (methods run: r²SCAN+U) used 24 vCPU-minutes.", "A calculation may also rest on runs that weren't added for it."]}}